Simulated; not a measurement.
{"formula": "CaAgGa6", "space_group": "P4/mmm", "property": "Bader charges", "method": {"name": "r²SCAN, with Bader's analysis of the density", "program": "our DFT code", "known_error": "In our tests on over 100 crystals, our DFT code's and VASP's mean charges of an element differed by 0.01 e in the median, and by about 0.3 e at most, in perchlorates, where our DFT code's match a calculation with all the electrons."}, "notes": ["Sites are numbered by element in the order of the structure's list, and are given only where an element's atoms differ by 0.05 e or more.", "A Bader charge is not an oxidation state: in a salt it's usually smaller, and in an alloy it also counts how the atoms share the space.", "Our own script averages the atoms' charges, and gives any maximum of the density on a bond between two like atoms of a non-metal or metalloid to those atoms.", "Electrons between the atoms, as in an electride, count as an atom's unless the density has a maximum there."], "structure": {"cell": {"a": 4.498, "c": 7.778}, "sites": [["Ca", "1a", 0, 0, 0], ["Ag", "1b", 0, 0, 0.5], ["Ga", "2h", 0.5, 0.5, 0.1568], ["Ga", "4i", 0, 0.5, 0.3229]], "relaxed_in": "r²SCAN", "starting_structure": "a calculated one from the Alexandria database"}, "values": {"mean_charges_e": {"Ca": 1.42, "Ag": -0.57, "Ga": -0.14}, "charges_of_unlike_sites_e": {"Ga1": -0.42, "Ga2": 0.0}, "mean_basin_volumes_Å3": {"Ca": 15.3, "Ag": 19.9, "Ga": 20.4}}, "ground_state": {"method": "r²SCAN", "program": "our DFT code", "energy_above_hull_meV_per_atom": 20, "magnetic_order": "none"}, "run_times": {"this_property": ["Our DFT code, r²SCAN single point with Bader charges (8 atoms, 576 k-points): 23 s on 4 vCPUs (AMD EPYC)."]}}